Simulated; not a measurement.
{"formula": "CuScSb2S5", "space_group": "Cmc2_1", "property": "band gap under pressure", "method": {"name": "r²SCAN+rVV10, from cells of slightly less and more volume with the shape and atoms relaxed, at 0 K", "program": "dft", "known_error": "In our tests of r²SCAN on nine mostly stiff crystals without moments, the gap's dE/d ln V was on average 1.0 eV from the measured one and its dE/dP 7 meV per GPa, though a soft crystal's error per GPa can be many times that."}, "notes": ["Its molecules, chains or layers are only weakly bound to one another, so the modulus, and any slope per GPa, is rough.", "The slopes leave out spin–orbit coupling, which can change them.", "The remaining notes are on the crystal's structure and ground state.", "r²SCAN+rVV10 puts Cu's and Ag's filled d levels too high, so such a compound's gap is typically 0.6 to 1.1 eV too narrow, and can close."], "caution": "Some of these results are doubtful; see the notes after them.", "structure": {"cell": {"a": 3.777, "b": 17.925, "c": 11.718}, "sites": [["Cu", "4a", 0, 0.0737, 0], ["Sc", "4a", 0, 0.2997, 0.4495], ["Sb", "4a", 0, 0.3491, 0.7845], ["Sb", "4a", 0, 0.4123, 0.1866], ["S", "4a", 0, 0.0058, 0.163], ["S", "4a", 0, 0.1524, 0.4346], ["S", "4a", 0, 0.189, 0.0922], ["S", "4a", 0, 0.2115, 0.795], ["S", "4a", 0, 0.4412, 0.395]], "relaxed_in": "r²SCAN+rVV10", "starting_structure": "a calculated one from the Alexandria database"}, "values": {"gap_slope_with_pressure_meV_per_GPa": -5.5, "gap_slope_with_log_volume_eV": 0.15, "least_direct_gap_slope_with_log_volume_eV": 0.15, "hydrostatic_bulk_modulus_GPa": 26.9}, "ground_state": {"method": "r²SCAN+rVV10", "program": "dft", "energy_above_hull_meV_per_atom": 16, "band_gap_eV": 0.97, "band_gap_with_spin_orbit_eV": 0.95, "magnetic_order": "none"}, "notes_on_the_results": {"notes": ["With 2% less and more volume (steps of 0.02 in ln V), and the shape and atoms relaxed, the pressure changes by +0.59 and −0.49 GPa, which is a bulk modulus of 26.9 GPa. Each 1% of volume changes a by 0.07%, b by 0.79% and c by 0.14%.", "The r²SCAN+rVV10 gap changes by −4 meV when squeezed and by +2 meV when stretched, so dE/d ln V is 0.15 eV and dE/dP is −5.5 meV per GPa.", "The gap stays direct, so the least direct gap has nearly the same slope.", "A slope of under 1 eV in the volume is within the method's error, so even its sign is unsure."]}, "run_times": {"this_property": ["r²SCAN+rVV10 relaxation in a fixed cell, 6 runs (18 atoms, 120 k-points): from 19 s (1 step) to 58 s (7 steps) on 16 vCPUs (AMD EPYC), summing to 4.0 min.", "r²SCAN+rVV10 single point with band energies, 3 runs (18 atoms, 81 k-points, bands at 54 k-points): 20 s each on 16 vCPUs (AMD EPYC), summing to 60 s.", "Together these used 80 vCPU-minutes."]}}